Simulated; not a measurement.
{"formula": "CsAg2CuS2", "space_group": "C2/m", "property": "effective masses", "method": {"name": "r²SCAN+rVV10 without spin–orbit coupling or phonons, as the bare bands' conductivity masses, averaged over each edge's carriers at 300 K", "program": "The DFT code and BoltzTraP2 26.3.1", "known_error": "In our tests against HSE06 with spin–orbit coupling, r²SCAN's mean masses were 8% off for the electrons of 12 semiconductors and 13% off for the holes of nine, which were mostly too light."}, "notes": ["A carrier's mass is the harmonic mean over directions.", "The distance to the next band is the least at one k-point, among the states within 0.1 eV of the edge.", "Coordinates of k are in the reciprocal axes of the conventional cell.", "The remaining notes are on the crystal's structure and ground state.", "r²SCAN+rVV10 puts Cu's and Ag's filled d levels too high, so such a compound's gap is typically 0.6 to 1.1 eV too narrow, and can close."], "structure": {"cell": {"a": 9.531, "b": 5.839, "c": 6.102, "beta": 91.91}, "sites": [["Cs", "2a", 0, 0, 0], ["Ag", "4f", 0.25, 0.25, 0.5], ["Cu", "2d", 0, 0.5, 0.5], ["S", "4i", 0.3477, 0, 0.234]], "relaxed_in": "r²SCAN+rVV10", "starting_structure": "a calculated one from the Open Quantum Materials Database"}, "values": {"electron_mass_mₑ": 0.55, "electron_masses_by_direction_mₑ": {"along b": 0.39, "at 13° from [10−1]": 0.44, "at 12° from [101]": 1.7}, "electron_density_of_states_mass_mₑ": 0.64, "effective_density_of_conduction_states_at_300_K_per_cm3": 1.3e+19, "conduction_bottom_at": "zone-boundary point k = (1, 0, 0)", "distance_to_the_next_conduction_band_eV": 1.26, "hole_mass_mₑ": 0.76, "hole_masses_by_direction_mₑ": {"normal to the bc plane": 0.43, "along b": 1.0, "along c": 1.6}, "hole_density_of_states_mass_mₑ": 0.84, "effective_density_of_valence_states_at_300_K_per_cm3": 1.9e+19, "valence_top_at": "zone-boundary point k = (0, 0, 0.5)", "distance_to_the_next_valence_band_eV": 0.06}, "ground_state": {"method": "r²SCAN+rVV10", "program": "dft", "energy_above_hull_meV_per_atom": 30, "magnetic_order": "none"}, "run_times": {"this_property": ["r²SCAN+rVV10 single point with band energies (6 atoms, 60 k-points, bands at 86 k-points): 14 s on 4 vCPUs (Intel Xeon).", "r²SCAN+rVV10 single point with band energies, 4 runs (6 atoms, 60 k-points): from 8 s (bands at 297 k-points) to 10 s (bands at 320 k-points) on 16 vCPUs, summing to 35 s.", "BoltzTraP2, band interpolation and Boltzmann transport (6 atoms, 3 bands, 600 irreducible k-points): 6 s on 4 vCPUs (AMD EPYC).", "Together these used 11 vCPU-minutes."]}}